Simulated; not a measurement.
{"formula": "Li3ErY2Te6", "space_group": "C2/m", "property": "band gap", "method": {"name": "HSE06, without phonons or spin–orbit coupling, but for the values that name the coupling", "program": "our DFT code", "known_error": "In our tests on six semiconductors with 4f electrons in the core, HSE06's gap was narrower than the measured one, mostly an edge of absorption, by 0.35 eV on average and by up to 0.6."}, "notes": ["HSE06's band edges were sought on its k-mesh, at points where the ground state's bands lie at or near their edges, and where its own levels pointed to a narrower gap. So a place that symmetry doesn't fix is usually taken from those bands, and is only rough.", "Real 4f levels can lie within the gap, and absorb light below it.", "Coordinates of k are in the reciprocal axes of the conventional cell.", "The remaining notes are on the crystal's structure and ground state.", "Er is calculated as trivalent, with its 4f electrons held in the core, so their moment and levels are left out. Its PAW file is pslibrary's, regenerated with an added f projector that was set by agreement with VASP.", "The ground state's values with spin–orbit coupling are our DFT code's without it, plus the changes that VASP finds in r²SCAN, since our DFT code can't add it with our PAW files that hold 4f electrons in the core."], "caution": "The crystal's structure or ground state is in some doubt; see the notes after the results.", "structure": {"cell": {"a": 7.466, "b": 12.931, "c": 7.439, "beta": 109.5}, "sites": [["Li", "2a", 0, 0, 0], ["Li", "4g", 0, 0.3328, 0], ["Er", "2d", 0, 0.5, 0.5], ["Y", "4h", 0, 0.1666, 0.5], ["Te", "4i", 0.2539, 0, 0.7543], ["Te", "8j", 0.2499, 0.1654, 0.2455]], "relaxed_in": "r²SCAN+rVV10", "starting_structure": "a calculated one from the Alexandria database"}, "values": {"band_gap_eV": 1.59, "gap_type": "indirect", "valence_top_at": "Γ", "conduction_bottom_at": "zone-boundary point k = (0.5, 0.5, −0.5)", "least_direct_gap_eV": 2.25, "least_direct_gap_at": "near k = (0, 0.74, 0)", "band_gap_with_spin_orbit_eV": 1.31, "least_direct_gap_with_spin_orbit_eV": 2.13}, "ground_state": {"method": "r²SCAN+rVV10", "program": "our DFT code", "energy_above_hull_meV_per_atom": 0, "band_gap_eV": 1.26, "band_gap_with_spin_orbit_eV": 0.98, "magnetic_order_without_4f_moments": "none"}, "notes_on_the_results": {"notes": ["The gap with spin–orbit coupling is HSE06's, less the 0.28 eV that the coupling takes from the gap in VASP's r²SCAN on this structure. That is only an estimate, and may be too wide, since VASP's band edges weren't searched for. The least direct gap with it is estimated in the same way. The coupling can't be added in our DFT code, since our PAW files with 4f electrons in the core are only scalar-relativistic.", "The remaining notes are on the crystal's structure and ground state.", "The ground state's band edges weren't searched for again with spin–orbit coupling, so its gap with that may be too wide."]}, "run_times": {"this_property": ["Our DFT code, HSE06 single point with band energies (12 atoms, 60 k-points, bands at 3 k-points): 2.4 min on 32 vCPUs (Intel Xeon)."]}}